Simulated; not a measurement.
{"series": "On fluorinated α-Al₂O₃(0001), with 10.2 F per nm², a reagent hands one Cl to one Al atom that has 1 already, and leaves with one of the surface's halogen atoms", "what_changes": "the reagent", "about": "These values are gathered from the members' own records, and the series may have further members that aren't given here. A pair of members is compared in the methods that have both. The methods disagree on it if two put it in opposite orders, each by more than any stated margin, and it's otherwise too close to tell if one is within that margin. Signs are counted likewise. A percentage is null where the mean size is within the margin. Agreement between methods doesn't show that they're right.", "quantities": [{"quantity": "the adsorption energy, in eV", "methods_and_checks": ["A model of a step in thermal atomic layer etching. Materials and reagents are varied systematically, so this pair needn't be a known or workable etch. A star marks what is bound to the surface. Each gas is the one written molecule, though some would condense or form dimers, as those of Al and Ga do strongly. Plane-wave PAW DFT on slabs in the DFT code, with no zero-point terms. A learned potential proposed the structures, r²SCAN+rVV10 converged them, and any other method is a single point on those. This sort missed our check against the temperatures at which chlorosilanes begin to exchange Cl for F on fluoride powders, which tests only an order. Over 14 cases, the path's highest point over the free reagent in r²SCAN+rVV10 put 16 of 22 like pairs (73%) in the measured order, where the mark was 75% and chance gives 50%. No other reagent or sort of surface was tested. Si(CH₃)₄, which doesn't react, lay above SiCl₄ on 5 of the 5 fluorides that have both values, where the mark was 5 of 6. No single step's measured barrier was found. RPBE has no dispersion term, so can put a state that dispersion binds, as it does a large adsorbed molecule, far too high. The methods' agreement is therefore also counted without it. A search with twice the effort and another seed led DFT to a highest saddle or a product over 0.1 eV lower in 8 of 28 repeated cases (by up to 1.19 eV), and to another sort of outcome in 3. On bare oxides alone, it found a lower one in 4 of 7. "], "members": [{"member": "AlCl(CH₃)₂", "note": "F* + AlCl(CH₃)₂ → Cl* + AlF(CH₃)₂. The gas is bound as an adduct, by its Al to the surface's F. Its own record lists a doubt.", "r²SCAN+rVV10": -1.76, "HSE06-D3(BJ)": -1.78, "rev-vdW-DF2": -1.53, "RPBE": -0.72, "ωB97M-V": -1.75}, {"member": "BCl₃", "note": "F* + BCl₃ → Cl* + BFCl₂. The gas is bound as an adduct, by its B to the surface's F. Its own record lists a doubt.", "r²SCAN+rVV10": -0.51, "HSE06-D3(BJ)": -0.52, "rev-vdW-DF2": -0.34, "RPBE": 0.43, "ωB97M-V": -0.52}, {"member": "SiCl₄", "note": "F* + SiCl₄ → Cl* + SiFCl₃. Its own record lists a doubt.", "r²SCAN+rVV10": -0.39, "HSE06-D3(BJ)": -0.43, "rev-vdW-DF2": -0.25, "RPBE": 0.43, "ωB97M-V": -0.4}, {"member": "TiCl₄", "note": "F* + TiCl₄ → Cl* + TiFCl₃. The gas is bound as an adduct, by its Ti to the surface's F. Its own record lists a doubt.", "r²SCAN+rVV10": -0.85, "HSE06-D3(BJ)": -0.92, "rev-vdW-DF2": -0.64, "RPBE": 0.23, "ωB97M-V": -0.83}], "agreement": {"margin": 0.03, "all methods but RPBE": {"on_each_member's_sign": {"agree": 4, "disagree": 0}, "on_each_pair's_order": {"agree": 6, "disagree": 0}}, "all methods": {"on_each_member's_sign": {"agree": 1, "disagree": 3}, "on_each_pair's_order": {"agree": 5, "disagree": 0, "too_close_to_tell": 1}}, "HSE06-D3(BJ) against r²SCAN+rVV10": {"on_each_member's_sign": {"agree": 4, "disagree": 0}, "on_each_pair's_order": {"agree": 6, "disagree": 0}, "mean_difference": -0.035, "mean_absolute_difference_as_percent_of_the_mean_size": 4.0, "mean_absolute_difference_in_changes_between_members_as_percent_of_their_mean_size": 4.5}, "rev-vdW-DF2 against r²SCAN+rVV10": {"on_each_member's_sign": {"agree": 4, "disagree": 0}, "on_each_pair's_order": {"agree": 6, "disagree": 0}, "mean_difference": 0.188, "mean_absolute_difference_as_percent_of_the_mean_size": 21.4, "mean_absolute_difference_in_changes_between_members_as_percent_of_their_mean_size": 7.0}, "ωB97M-V against r²SCAN+rVV10": {"on_each_member's_sign": {"agree": 4, "disagree": 0}, "on_each_pair's_order": {"agree": 6, "disagree": 0}, "mean_difference": 0.0025, "mean_absolute_difference_as_percent_of_the_mean_size": 1.4, "mean_absolute_difference_in_changes_between_members_as_percent_of_their_mean_size": 2.5}, "RPBE against r²SCAN+rVV10": {"on_each_member's_sign": {"agree": 1, "disagree": 3}, "on_each_pair's_order": {"agree": 5, "disagree": 0, "too_close_to_tell": 1}, "mean_difference": 0.97, "mean_absolute_difference_as_percent_of_the_mean_size": 110.5, "mean_absolute_difference_in_changes_between_members_as_percent_of_their_mean_size": 19.8}}}, {"quantity": "the reaction energy, in eV", "methods_and_checks": ["A model of a step in thermal atomic layer etching. Materials and reagents are varied systematically, so this pair needn't be a known or workable etch. A star marks what is bound to the surface. Each gas is the one written molecule, though some would condense or form dimers, as those of Al and Ga do strongly. Plane-wave PAW DFT on slabs in the DFT code, with no zero-point terms. A learned potential proposed the structures, r²SCAN+rVV10 converged them, and any other method is a single point on those. This sort missed our check against the temperatures at which chlorosilanes begin to exchange Cl for F on fluoride powders, which tests only an order. Over 14 cases, the path's highest point over the free reagent in r²SCAN+rVV10 put 16 of 22 like pairs (73%) in the measured order, where the mark was 75% and chance gives 50%. No other reagent or sort of surface was tested. Si(CH₃)₄, which doesn't react, lay above SiCl₄ on 5 of the 5 fluorides that have both values, where the mark was 5 of 6. No single step's measured barrier was found. RPBE has no dispersion term, so can put a state that dispersion binds, as it does a large adsorbed molecule, far too high. The methods' agreement is therefore also counted without it. A search with twice the effort and another seed led DFT to a highest saddle or a product over 0.1 eV lower in 8 of 28 repeated cases (by up to 1.19 eV), and to another sort of outcome in 3. On bare oxides alone, it found a lower one in 4 of 7. "], "members": [{"member": "AlCl(CH₃)₂", "note": "F* + AlCl(CH₃)₂ → Cl* + AlF(CH₃)₂. Its own record lists a doubt. ", "r²SCAN+rVV10": 1.07, "HSE06-D3(BJ)": 0.9, "rev-vdW-DF2": 1.0, "RPBE": 1.23, "ωB97M-V": 1.02}, {"member": "BCl₃", "note": "F* + BCl₃ → Cl* + BFCl₂. Its own record lists a doubt. ", "r²SCAN+rVV10": 0.68, "HSE06-D3(BJ)": 0.5, "rev-vdW-DF2": 0.69, "RPBE": 0.91, "ωB97M-V": 0.62}, {"member": "SiCl₄", "note": "F* + SiCl₄ → Cl* + SiFCl₃. The forms with several ligands are from one search alone. The surface after is in the lowest form that was found with the ligand on that atom, and not the path's own. Its own record lists a doubt. ", "r²SCAN+rVV10": 0.75, "rev-vdW-DF2": 0.77, "RPBE": 0.98, "HSE06-D3(BJ)": 0.61, "ωB97M-V": 0.71}, {"member": "TiCl₄", "note": "F* + TiCl₄ → Cl* + TiFCl₃. Its own record lists a doubt. ", "r²SCAN+rVV10": 1.07, "HSE06-D3(BJ)": 0.9, "rev-vdW-DF2": 1.04, "RPBE": 1.2, "ωB97M-V": 0.99}], "agreement": {"margin": 0.03, "all methods but RPBE": {"on_each_member's_sign": {"agree": 4, "disagree": 0}, "on_each_pair's_order": {"agree": 5, "disagree": 0, "too_close_to_tell": 1}}, "all methods": {"on_each_member's_sign": {"agree": 4, "disagree": 0}, "on_each_pair's_order": {"agree": 5, "disagree": 0, "too_close_to_tell": 1}}, "HSE06-D3(BJ) against r²SCAN+rVV10": {"on_each_member's_sign": {"agree": 4, "disagree": 0}, "on_each_pair's_order": {"agree": 5, "disagree": 0, "too_close_to_tell": 1}, "mean_difference": -0.165, "mean_absolute_difference_as_percent_of_the_mean_size": 18.5, "mean_absolute_difference_in_changes_between_members_as_percent_of_their_mean_size": 8.1}, "rev-vdW-DF2 against r²SCAN+rVV10": {"on_each_member's_sign": {"agree": 4, "disagree": 0}, "on_each_pair's_order": {"agree": 5, "disagree": 0, "too_close_to_tell": 1}, "mean_difference": -0.0175, "mean_absolute_difference_as_percent_of_the_mean_size": 3.6, "mean_absolute_difference_in_changes_between_members_as_percent_of_their_mean_size": 20.8}, "ωB97M-V against r²SCAN+rVV10": {"on_each_member's_sign": {"agree": 4, "disagree": 0}, "on_each_pair's_order": {"agree": 5, "disagree": 0, "too_close_to_tell": 1}, "mean_difference": -0.0575, "mean_absolute_difference_as_percent_of_the_mean_size": 6.4, "mean_absolute_difference_in_changes_between_members_as_percent_of_their_mean_size": 8.7}, "RPBE against r²SCAN+rVV10": {"on_each_member's_sign": {"agree": 4, "disagree": 0}, "on_each_pair's_order": {"agree": 5, "disagree": 0, "too_close_to_tell": 1}, "mean_difference": 0.187, "mean_absolute_difference_as_percent_of_the_mean_size": 21.0, "mean_absolute_difference_in_changes_between_members_as_percent_of_their_mean_size": 24.8}}}]}